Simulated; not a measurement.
{"formula": "MoP4O12", "space_group": "P-1", "property": "effective masses", "method": {"name": "r²SCAN+U without spin–orbit coupling or phonons, as the bare bands' conductivity masses, averaged over each edge's carriers at 300 K", "program": "The DFT code and BoltzTraP2 26.3.1"}, "notes": ["A carrier's mass is the harmonic mean over directions.", "The distance to the next band is the least at one k-point, among the states within 0.1 eV of the edge.", "The moments are held in their order, which a real crystal may have lost at 300 K. Another order, even of nearly the same energy, can halve or double a heavy mass.", "Values are capped at 50 mₑ. A heavier mass is only rough, and the interpolation's noise can make it far too light.", "These masses can depend strongly on the U, and with the same U two codes differed by a quarter in one of our tests. Real carriers in such a crystal may hop as small polarons, which are left out.", "Coordinates of k are in the reciprocal axes of the conventional cell.", "The remaining notes are on the crystal's structure and ground state.", "The gap in r²SCAN+U may be too narrow, but a U on Mo or W can also open a gap in a crystal that is really a metal.", "r²SCAN+U can choose the wrong magnetic order, or give one to a crystal that really has none.", "With a U, an order of the d orbitals can distort a crystal far more than it really does."], "caution": "Some of these results are doubtful; see the notes after them.", "values": {"electron_mass_mₑ": "over 50", "electron_masses_by_direction_mₑ": {"at 2° from a": "over 50", "at 23° from b": "over 50", "normal to the ab plane": "over 50"}, "electron_density_of_states_mass_mₑ": 24, "effective_density_of_conduction_states_at_300_K_per_cm3": 3e+21, "conduction_bottom_at": "zone-boundary point k = (0.5, −0.5, 0.5)", "distance_to_the_next_conduction_band_of_its_spin_eV": 1.12, "hole_mass_mₑ": "over 50", "hole_masses_by_direction_mₑ": {"along a": 48, "at 22° from b": "over 50", "normal to the ab plane": "over 50"}, "hole_density_of_states_mass_mₑ": 23, "effective_density_of_valence_states_at_300_K_per_cm3": 2.7e+21, "valence_top_at": "zone-boundary point k = (0, 0.5, −0.5)", "distance_to_the_next_valence_band_of_its_spin_eV": 0.28}, "structure": {"cell": {"a": 7.295, "b": 7.393, "c": 9.691, "alpha": 107.51, "beta": 99.79, "gamma": 111.21}, "sites": [["Mo", "2i", 0.0571, 0.3028, 0.2497], ["P", "2i", 0.2615, 0.7868, 0.5242], ["P", "2i", 0.2639, 0.2342, 0.9707], ["P", "2i", 0.2799, 0.0045, 0.3145], ["P", "2i", 0.3105, 0.534, 0.8154], ["O", "2i", 0.0956, 0.7378, 0.598], ["O", "2i", 0.1362, 0.5955, 0.8315], ["O", "2i", 0.1517, 0.0007, 0.9033], ["O", "2i", 0.1704, 0.8227, 0.1702], ["O", "2i", 0.2092, 0.3521, 0.1014], ["O", "2i", 0.242, 0.1999, 0.3397], ["O", "2i", 0.2451, 0.9586, 0.4626], ["O", "2i", 0.2487, 0.3169, 0.8401], ["O", "2i", 0.2603, 0.6089, 0.3998], ["O", "2i", 0.3676, 0.5133, 0.6769], ["O", "2i", 0.4753, 0.9169, 0.6546], ["O", "2i", 0.4961, 0.702, 0.9707]], "relaxed_in": "r²SCAN+U (U = 2.7 eV on Mo)", "starting_structure": "a calculated one from the Alexandria database"}, "ground_state": {"method": "r²SCAN+U", "program": "dft", "energy_above_hull_meV_per_atom": 17, "magnetic_order": "antiferromagnetic"}, "notes_on_the_results": {"notes": ["Electrons, whose edge lies at the zone-boundary point k = (0.5, −0.5, 0.5): 77 mₑ at 2° from a, 890 at 23° from b and 3300 normal to the ab plane, with a harmonic mean of 210. Their density-of-states mass, with all bands and valleys, is 24.2 mₑ. At the edge's own wavevector, the next band of its spin lies 1.13 eV higher. Among the states within 0.1 eV of the edge, that vertical distance falls to about 1.12 eV.", "Holes, whose edge lies at the zone-boundary point k = (0, 0.5, −0.5): 48.4 mₑ along a, 1200 at 22° from b and 2600 normal to the ab plane, with a harmonic mean of 140. Their density-of-states mass, with all bands and valleys, is 22.7 mₑ. At the edge's own wavevector, the next band of its spin lies 0.38 eV lower. Among the states within 0.1 eV of the edge, that vertical distance falls to about 0.28 eV.", "HSE06 puts the conduction bottom at zone-boundary point k = (0.5, 0, 0), so the electrons' masses may differ from these.", "HSE06 puts the valence top at zone-boundary point k = (0, 0, 0.5), so the holes' masses may differ from these.", "The remaining notes are on the crystal's structure and ground state.", "The crystal's relaxation began in space group C2/c with 34 atoms in the primitive cell, and didn't keep that symmetry.", "Another structure of this formula, one from the Materials Project in space group C2/c, lies 6 meV per atom below the crystal."], "on_the_method": {"known_error": "We have no test on magnets or on bands as narrow as its electrons' and holes', whose masses depend strongly on the functional and the U, and whose real carriers often hop as small polarons."}}, "run_times": {"this_property": ["r²SCAN+U single point with band energies, 4 runs (34 atoms, 100 k-points, spin-polarised): from 87 s (bands at 40 k-points) to 4.1 min (bands at 320 k-points) on 16 vCPUs (AMD EPYC), summing to 11 min.", "BoltzTraP2, band interpolation and Boltzmann transport (34 atoms, 6 bands, 61 irreducible k-points): 3 s on 4 vCPUs (Intel Xeon).", "Together these used 3.0 vCPU-hours."]}}